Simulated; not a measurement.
{"formula": "C36H36N2Si2", "space_group": "P-1", "property": "electric field gradients and quadrupole couplings", "method": {"name": "r²SCAN+rVV10", "program": "dft", "known_error": "In our tests on 74 crystals, 83 quadrupole couplings of various elements lay typically 10% from the measured ones, and within 25% four times in five, though small ones can be far off."}, "notes": ["The gradients are for atoms at rest. Vzz is the tensor's principal value of largest size. A coupling is the size of eQVzz/h, for the isotope's tabulated quadrupole moment Q (Stone, IAEA, INDC(NDS)-0833, 2021). A site's number counts its element's sites in the structure's order.", "Our tests had no ²H, and no ¹⁴N in a molecule. Where water or a CH₃, NH₃ or NH₄ group turns, a measured coupling is an average, and can be far smaller."], "caution": "The crystal's structure or ground state is in some doubt; see the notes after the results.", "values": {"sites": {"N": {"Vzz_1e21_V_per_m2": -10.5, "asymmetry": 0.12, "Vzz_axis": "at 85° to the line to its nearest atom, an H", "isotope": "14N", "quadrupole_coupling_size_MHz": 5.17, "highest_NQR_line_MHz": 4.03}, "H1": {"Vzz_1e21_V_per_m2": 2.87, "asymmetry": 0.03, "isotope": "2H", "quadrupole_coupling_size_MHz": 0.199, "highest_NQR_line_MHz": 0.15}, "H2": {"Vzz_1e21_V_per_m2": 2.88, "asymmetry": 0.06, "isotope": "2H", "quadrupole_coupling_size_MHz": 0.199, "highest_NQR_line_MHz": 0.152}, "H3": {"Vzz_1e21_V_per_m2": 2.88, "asymmetry": 0.02, "isotope": "2H", "quadrupole_coupling_size_MHz": 0.199, "highest_NQR_line_MHz": 0.151}, "H4": {"Vzz_1e21_V_per_m2": 2.89, "asymmetry": 0.09, "isotope": "2H", "quadrupole_coupling_size_MHz": 0.2, "highest_NQR_line_MHz": 0.154}, "H5": {"Vzz_1e21_V_per_m2": 2.85, "asymmetry": 0.03, "isotope": "2H", "quadrupole_coupling_size_MHz": 0.197, "highest_NQR_line_MHz": 0.149}, "H6": {"Vzz_1e21_V_per_m2": 2.86, "asymmetry": 0.02, "isotope": "2H", "quadrupole_coupling_size_MHz": 0.198, "highest_NQR_line_MHz": 0.149}, "H7": {"Vzz_1e21_V_per_m2": 3.65, "asymmetry": 0.2, "isotope": "2H", "quadrupole_coupling_size_MHz": 0.252, "highest_NQR_line_MHz": 0.201}, "H8": {"Vzz_1e21_V_per_m2": 2.86, "asymmetry": 0.09, "isotope": "2H", "quadrupole_coupling_size_MHz": 0.198, "highest_NQR_line_MHz": 0.153}, "H9": {"Vzz_1e21_V_per_m2": 2.87, "asymmetry": 0.06, "isotope": "2H", "quadrupole_coupling_size_MHz": 0.198, "highest_NQR_line_MHz": 0.152}, "H10": {"Vzz_1e21_V_per_m2": 2.89, "asymmetry": 0.03, "isotope": "2H", "quadrupole_coupling_size_MHz": 0.2, "highest_NQR_line_MHz": 0.151}, "H11": {"Vzz_1e21_V_per_m2": 2.9, "asymmetry": 0.07, "isotope": "2H", "quadrupole_coupling_size_MHz": 0.201, "highest_NQR_line_MHz": 0.154}, "H12": {"Vzz_1e21_V_per_m2": 2.87, "asymmetry": 0.06, "isotope": "2H", "quadrupole_coupling_size_MHz": 0.198, "highest_NQR_line_MHz": 0.152}, "H13": {"Vzz_1e21_V_per_m2": 2.84, "asymmetry": 0.06, "isotope": "2H", "quadrupole_coupling_size_MHz": 0.196, "highest_NQR_line_MHz": 0.15}, "H14": {"Vzz_1e21_V_per_m2": 2.83, "asymmetry": 0.02, "isotope": "2H", "quadrupole_coupling_size_MHz": 0.196, "highest_NQR_line_MHz": 0.148}, "H15": {"Vzz_1e21_V_per_m2": 2.9, "asymmetry": 0.02, "isotope": "2H", "quadrupole_coupling_size_MHz": 0.2, "highest_NQR_line_MHz": 0.151}, "H16": {"Vzz_1e21_V_per_m2": 2.84, "asymmetry": 0.01, "isotope": "2H", "quadrupole_coupling_size_MHz": 0.196, "highest_NQR_line_MHz": 0.148}, "H17": {"Vzz_1e21_V_per_m2": 2.84, "asymmetry": 0.03, "isotope": "2H", "quadrupole_coupling_size_MHz": 0.196, "highest_NQR_line_MHz": 0.149}, "H18": {"Vzz_1e21_V_per_m2": 2.92, "asymmetry": 0.07, "isotope": "2H", "quadrupole_coupling_size_MHz": 0.202, "highest_NQR_line_MHz": 0.155}, "Si": {"Vzz_1e21_V_per_m2": 2.59, "asymmetry": 0.16}, "C1": {"Vzz_1e21_V_per_m2": 2.97, "asymmetry": 0.18}, "C2": {"Vzz_1e21_V_per_m2": -3.01, "asymmetry": 0.56}, "C3": {"Vzz_1e21_V_per_m2": -2.41, "asymmetry": 0.3}, "C4": {"Vzz_1e21_V_per_m2": 1.82, "asymmetry": 0.35}, "C5": {"Vzz_1e21_V_per_m2": 1.99, "asymmetry": 0.36}, "C6": {"Vzz_1e21_V_per_m2": -1.43, "asymmetry": 0.75}, "C7": {"Vzz_1e21_V_per_m2": 2.49, "asymmetry": 0.15}, "C8": {"Vzz_1e21_V_per_m2": 3.0, "asymmetry": 0.14}, "C9": {"Vzz_1e21_V_per_m2": -1.12, "asymmetry": 0.11}, "C10": {"Vzz_1e21_V_per_m2": 2.55, "asymmetry": 0.13}, "C11": {"Vzz_1e21_V_per_m2": -3.05, "asymmetry": 0.04}, "C12": {"Vzz_1e21_V_per_m2": -1.07, "asymmetry": 0.18}, "C13": {"Vzz_1e21_V_per_m2": -3.14, "asymmetry": 0.15}, "C14": {"Vzz_1e21_V_per_m2": 2.96, "asymmetry": 0.31}, "C15": {"Vzz_1e21_V_per_m2": 3.09, "asymmetry": 0.17}, "C16": {"Vzz_1e21_V_per_m2": -1.13, "asymmetry": 0.25}, "C17": {"Vzz_1e21_V_per_m2": 3.1, "asymmetry": 0.18}, "C18": {"Vzz_1e21_V_per_m2": 2.72, "asymmetry": 0.35}}}, "structure": {"cell": {"a": 5.808, "b": 7.767, "c": 17.565, "alpha": 99.81, "beta": 95, "gamma": 105.02}, "sites": [["N", "2i", 0.1348, 0.1195, 0.3629], ["H", "2i", 0.0626, 1.0052, 0.909], ["H", "2i", 0.0942, 0.4174, 0.1636], ["H", "2i", 0.1537, 0.1974, 0.9861], ["H", "2i", 0.1937, 0.7181, 0.5907], ["H", "2i", 0.1211, 0.602, 0.0659], ["H", "2i", 0.2202, 0.7182, -0.0082], ["H", "2i", 0.2905, 0.0986, 0.3474], ["H", "2i", 0.2654, 0.223, 0.2342], ["H", "2i", 0.2014, 0.6111, 0.4287], ["H", "2i", 0.2832, 0.0158, 0.9868], ["H", "2i", 0.2884, 0.0748, 0.6917], ["H", "2i", 0.3091, 0.7252, 0.3092], ["H", "2i", 0.3663, 0.5208, 0.6614], ["H", "2i", 0.2932, 0.9142, 0.1976], ["H", "2i", 0.3127, 0.525, 0.0036], ["H", "2i", 0.3803, 0.0597, 0.1317], ["H", "2i", 0.4105, 0.9353, 0.7883], ["H", "2i", 0.4996, 0.6982, 0.547], ["Si", "2i", 0.4595, 0.2041, 0.8952], ["C", "2i", 0.0278, 0.386, 0.2168], ["C", "2i", 0.0413, 0.2334, 0.3255], ["C", "2i", 0.0639, 0.0627, 0.4315], ["C", "2i", 0.1358, 0.6907, 0.6454], ["C", "2i", 0.1243, 0.2765, 0.2564], ["C", "2i", 0.1542, 0.5412, 0.7554], ["C", "2i", 0.1663, 0.0549, 0.5698], ["C", "2i", 0.2312, 0.58, 0.6849], ["C", "2i", 0.2171, 0.0961, 0.9492], ["C", "2i", 0.2297, 0.1193, 0.5003], ["C", "2i", 0.2549, 0.4327, 0.7978], ["C", "2i", 0.275, 0.6459, 0.0353], ["C", "2i", 0.3401, 0.3404, 0.8356], ["C", "2i", 0.3385, 0.1159, 0.6383], ["C", "2i", 0.3766, 0.7052, 0.4301], ["C", "2i", 0.4429, 0.9751, 0.1681], ["C", "2i", 0.4377, 0.7711, 0.3621], ["C", "2i", 0.4593, 0.2441, 0.5038]], "relaxed_in": "r²SCAN+rVV10", "starting_structure": "a measured one from the Crystallography Open Database"}, "ground_state": {"method": "r²SCAN+rVV10", "program": "dft", "energy_above_hull_meV_per_atom": 209, "magnetic_order": "none"}, "notes_on_the_results": {"notes": ["By Löwdin's projections, N's p orbital along the axis of Vzz holds 1.68 electrons, and the two across it 1.22 each on average. These counts move charge from anions to cations, so they compare only between sites with like neighbours, and to about 0.03 electron. In our tests such counts followed large changes of a gradient, but not always those of about 10%.", "The remaining notes are on the crystal's structure and ground state.", "Its volume ends 7% smaller and its cell's c ends 7% shorter than in the measured structure from which it began. The calculation leaves out thermal and zero-point expansion.", "In our tests on crystals of molecules, so narrow a gap in r²SCAN+rVV10 was typically 25 to 40% narrower than HSE06's, which may itself be too narrow."]}, "run_times": {"this_property": ["r²SCAN+rVV10 single point with electric field gradients (76 atoms, 60 k-points): 44 s on 16 vCPUs (Intel Xeon).", "r²SCAN+rVV10 single point (76 atoms, 60 k-points): 1.8 min on 16 vCPUs (Intel Xeon).", "Together these used 40 vCPU-minutes."]}}